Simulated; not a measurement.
{"formula": "Sr3Cu2", "space_group": "R-3", "property": "relaxed structure and formation energy", "method": {"name": "r²SCAN", "program": "dft", "known_error": "On alloys and other crystals with few anions or none in our tests, it missed measured formation enthalpies by 0.05 eV per atom and volumes by 1.5% on average. Its competing phases and elements may have used any of our builds. Put on one zero, their energies agreed within 0.13 meV per atom in nine of ten, but about one magnetic run in fifty ended in another state."}, "notes": ["The hull is built from a list of measured and predicted phases of these elements, in the same method. Most of those were relaxed by a learned potential and then loosely by DFT, which in a few left the potential's cell as it was.", "In our tests the cohesive energies of 22 transition metals missed by 0.4 eV per atom on average, and a compound carries its elements' errors in proportion.", "The states at the Fermi level are averaged over about 0.1 eV.", "A label such as Sr1 counts that element's sites, in the structure's order.", "The formation energy is relative to fcc Sr (ferromagnetic in r²SCAN, unlike the real metal; the moments lower that metal by about 8 meV per Sr atom) and fcc Cu.", "Our list of phases has no other structure of this formula, so none was compared."], "values": {"formation_energy_eV_per_atom": -0.001, "energy_above_hull_meV_per_atom": 60, "cohesive_energy_eV_per_atom": 2.64, "band_gap_eV": 0.0, "states_at_fermi_level_per_eV_per_atom": 0.61, "unenhanced_sommerfeld_coefficient_mJ_per_K2_per_mol_of_atoms": 1.44, "density_g_per_cm3": 3.88, "volume_Å3_per_atom": 33.36, "magnetic_order": "none", "dimensions_of_bonding": 3, "is_polar": false, "nearest_neighbours_Å": {"Cu–Cu": 2.45, "Sr–Cu": 3.19}, "neighbours": {"Sr1": "6 Cu at 3.34 Å and 8 Sr (2 at 3.72 and 6 at 3.78 Å)", "Sr2": "6 Cu (3 at 3.19 and 3 at 3.22 Å) and 4 Sr (1 at 3.72 and 3 at 4.08 Å)", "Sr3": "4 Cu (2 at 3.21, 1 at 3.35 and 1 at 3.37 Å) and 7 Sr at 3.78 to 4.31 Å [1 more Cu at 4.19 Å]", "Cu": "1 Cu at 2.45 Å and 7 Sr at 3.19 to 3.37 Å"}, "lowest_mixture_of_other_formulas": [{"formula": "SrCu", "space_group": "P6_3/mmc", "share_of_atoms": 0.8, "formation_energy_eV_per_atom": -0.076, "structure_is_from": "the Materials Project"}, {"formula": "Sr", "share_of_atoms": 0.2}], "energy_above_that_mixture_meV_per_atom": 60}, "structure": {"cell": {"a": 9.898, "c": 17.693}, "sites": [["Sr", "3a", 0, 0, 0], ["Sr", "6c", 0, 0, 0.2104], ["Sr", "18f", 0.0328, 0.2695, 0.5941], ["Cu", "18f", 0.0288, 0.5847, 0.5552]], "relaxed_in": "r²SCAN", "before_relaxation": {"source": "a guess, made by putting other elements into a known structure and scaling its cell", "space_group": "R-3", "cell": {"a": 9.518, "c": 18.196}, "sites": [["Sr", "3a", 0, 0, 0], ["Sr", "6c", 0, 0, 0.2066], ["Sr", "18f", 0.0155, 0.2496, 0.5929], ["Cu", "18f", 0.0253, 0.6068, 0.5655]]}}, "notes_on_the_results": {"notes": ["DFT reaches this structure both by itself and after a learned potential has taken the relaxation's first steps. No distortion of lower symmetry was looked for, except any that an order of spins or orbitals brings, so the crystal may be unstable against one.", "The relaxed crystal is itself among the listed phases, one built by analogy.", "No lower state came from starting with parallel or opposed spins."]}, "run_times": {"relaxation_and_ground_state": ["The learned potential PET-MAD, first guess at the structure, which DFT may not use (15 atoms): 17 s on 4 vCPUs (AMD EPYC).", "r²SCAN single point, 3 runs (15 atoms): from 27 s (81 k-points, light settings) to 80 s (3×3×3 k-mesh, spin-polarised) on 4 vCPUs (Intel Xeon), summing to 2.5 min.", "r²SCAN single point, 10 runs (15 atoms): from 11 s to 46 s (both of those: 81 k-points, spin-polarised, light settings) on 16 vCPUs, summing to 3.9 min.", "r²SCAN relaxation, 2 runs (15 atoms): 15 s (80 k-points, 4 steps) and 26 s (50 k-points, spin-polarised, 6 steps) on 16 vCPUs.", "r²SCAN single point with band energies (15 atoms, 108 k-points, bands at 100 k-points): 31 s on 16 vCPUs (Intel Xeon).", "Together these used 92 vCPU-minutes."]}}